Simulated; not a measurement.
{"formula": "CaZrTi2O7", "space_group": "C2", "property": "relaxed structure and formation energy", "method": {"name": "r²SCAN", "program": "dft", "known_error": "On oxides and halides in our tests, it missed measured formation enthalpies by 0.07 eV per atom and volumes by 1% on average. Its competing phases and elements may have used any of our builds. Put on one zero, their energies agreed within 0.13 meV per atom in nine of ten, but about one magnetic run in fifty ended in another state."}, "notes": ["A learned potential took the relaxation's first steps, and DFT finished it. No distortion of lower symmetry was looked for, except any that an order of spins or orbitals brings, so the crystal may be unstable against one.", "The hull is built from a list of measured and predicted phases of these elements, in the same method. Most of those were relaxed by a learned potential and then loosely by DFT, which in a few left the potential's cell as it was.", "In our tests the cohesive energies of 22 transition metals missed by 0.4 eV per atom on average, and a compound carries its elements' errors in proportion.", "A label such as O1 counts that element's sites, in the structure's order.", "The formation energy is relative to fcc Ca, ω-Zr (lower in r²SCAN than its usual form), ω-Ti (lower in r²SCAN than its usual form) and O₂ molecules.", "In a wide-gap oxide of Ti, V, Nb, Ta, Mo or W, the gap in r²SCAN is typically 0 to 15% below the measured edge of absorption, by our tests."], "values": {"formation_energy_eV_per_atom": -3.447, "energy_above_hull_meV_per_atom": 58, "cohesive_energy_eV_per_atom": 6.81, "band_gap_eV": 4.2, "gap_is_direct": false, "least_direct_gap_eV": 4.32, "density_g_per_cm3": 3.64, "volume_Å3_per_atom": 14.06, "magnetic_order": "none", "dimensions_of_bonding": 3, "is_polar": true, "nearest_neighbours_Å": {"Ti–O": 1.81, "Zr–O": 2.06, "Ca–O": 2.23}, "neighbours": {"Ca": "6 O (2 at 2.23, 2 at 2.31 and 2 at 2.45 Å)", "Zr": "6 O (2 at 2.06, 2 at 2.10 and 2 at 2.17 Å)", "Ti": "5 O (4 at 1.81 to 1.85 and 1 at 2.45 Å)", "O1": "2 Ti at 1.82 Å (163° apart)", "O2": "2 Ti at 1.85 and 2.45 Å, 1 Zr at 2.17 Å and 1 Ca at 2.31 Å", "O3 and O4": "1 Ti at 1.81 to 1.84 Å, 1 Zr at 2.06 to 2.10 Å and 1 Ca at 2.23 to 2.45 Å"}, "shortest_distances_of_other_pairs_Å": {"Ti–Ti": 3.38, "Zr–Ti": 3.38, "Ca–Ti": 3.44, "Ca–Zr": 3.48}, "lowest_mixture_of_other_formulas": [{"formula": "CaTi2O5", "space_group": "Pbam", "share_of_atoms": 0.727, "formation_energy_eV_per_atom": -3.408, "structure_is_by_analogy": true}, {"formula": "ZrO2", "space_group": "P2_1/c", "share_of_atoms": 0.273, "formation_energy_eV_per_atom": -3.742, "structure_is_from": "the Materials Project"}], "energy_above_that_mixture_meV_per_atom": 52}, "measured": ["Measured on CaZrTi2O7 (zirconolite, C2/c): formation enthalpy -3.4992 eV/atom (298.15 K, oxide melt solution calorimetry).", "Measured on CaZrTi2O7 (zirconolite, C2/c): formation enthalpy -3713.8 kJ/mol (298.15 K, oxide melt solution calorimetry)."], "structure": {"cell": {"a": 6.694, "b": 9.111, "c": 5.161, "beta": 100.73}, "sites": [["Ca", "2a", 0, 0, 0], ["Zr", "2a", 0, 0.6177, 0], ["Ti", "4c", 0.2448, 0.3016, 0.4041], ["O", "2b", 0, 0.2728, 0.5], ["O", "4c", 0.079, 0.7988, 0.2736], ["O", "4c", 0.2043, 0.4734, 0.2134], ["O", "4c", 0.245, 0.6413, 0.8006]], "relaxed_in": "r²SCAN", "before_relaxation": {"source": "a calculated one from the Open Quantum Materials Database", "space_group": "C2", "cell": {"a": 6.781, "b": 8.907, "c": 5.12, "beta": 99.57}, "sites": [["Ca", "2a", 0, 0, 0], ["Zr", "2a", 0, 0.605, 0], ["Ti", "4c", 0.2492, 0.2924, 0.4133], ["O", "2b", 0, 0.2611, 0.5], ["O", "4c", 0.0761, 0.7934, 0.2656], ["O", "4c", 0.21, 0.466, 0.2123], ["O", "4c", 0.2368, 0.6211, 0.7797]]}}, "notes_on_the_results": {"notes": ["Through its 6 O, Ca shares edges with 3 Zr and 2 Ti, and corners with 4 Ti. Through its 6 O, Zr shares edges with 3 Ca and 2 Ti, and corners with 4 Ti. Through its 5 O, Ti shares edges with 1 Ca, 1 Zr and 1 Ti, and corners with 2 Ca, 2 Zr and 1 Ti (Ti–O–Ti 163°).", "The crystal lies 58 meV per atom above another structure of this formula, one from the Materials Project in space group P-1. That structure has a formation energy of −3.506 eV per atom and 11.5 Å³ per atom, and is listed with 44 atoms in its primitive cell. On its own mesh of k-points, that structure's gap is 3.5 eV in r²SCAN.", "No moments survive from a start with parallel spins.", "The band gap is indirect, from the zone-boundary point k = (0, 1, 0) to a point near k = (0.09, 0, −0.3). The least direct gap lies at a point near k = (0.06, 0, 0.23). Here k is in the reciprocal axes of the conventional cell."]}, "run_times": {"relaxation_and_ground_state": ["The learned potential PET-MAD, first guess at the structure, which DFT may not use (11 atoms): 14 s on 4 vCPUs (AMD EPYC).", "r²SCAN single point, 2 runs (11 atoms): 17 s (64 k-points, spin-polarised) and 25 s (288 k-points) on 4 vCPUs (AMD EPYC).", "r²SCAN relaxation (11 atoms, 64 k-points, 5 steps): 18 s on 4 vCPUs (AMD EPYC).", "r²SCAN single point with band energies (11 atoms, 64 k-points, bands at 130 k-points): 9 s on 16 vCPUs (Intel Xeon).", "r²SCAN single point with band energies, 2 runs (11 atoms, 64 k-points): 12 s (bands at 20 k-points) and 14 s (bands at 35 k-points) on 4 vCPUs (AMD EPYC).", "Together these used 9.1 vCPU-minutes."]}}